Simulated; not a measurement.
{"formula": "ZrIrZn", "space_group": "Cmcm", "property": "optical response and colour of a metal", "method": {"name": "r²SCAN", "program": "dft", "known_error": "In our tests on 21 metals, its reflectance near 633 nm missed the measured one by 4 percentage points in the median, but by 19 to 28 in copper, TiN and AuAl₂, and in an earlier test by 38 in VN."}, "notes": ["The spectrum is that of independent particles, without local fields or spin–orbit coupling. The free electrons' damping isn't calculated, but taken as 0.1 eV. The transitions between bands are smeared by 0.1 eV, and their lifetimes, which would smooth peaks and dips, are left out.", "A reflectance is a flat surface's at normal incidence, and the colour is that of its mirror reflection in daylight. They and ε are means over polarisations. The film is free-standing and has that mean ε, and the sunlight is AM1.5G. The sphere is far smaller than the wavelength, and a value for a range is a mean over photon energy. The dip is the lowest clear local minimum from 390 to 750 nm, and its place is only rough.", "The lowest plasmon is taken as the first energy at which ε₁ rises through zero with an ε₂ under 2, or under 5 if that zero is sharp. The strongest peak of energy loss can lie far higher. Over 8 eV ε₁ often grazes zero, so the plasmon can be many eV wide, and another zero could have counted. Its energy hasn't been tested against measurement."], "values": {"unscreened_plasma_energy_of_free_electrons_eV": 4.98, "least_unscreened_plasma_energy_over_polarisations_eV": 3.56, "polarisation_of_plasmon_and_onset": "along a", "lowest_plasmon_eV": 14.55, "interband_onset_eV": null, "reflectance_percent": {"450 nm": 41, "550 nm": 43, "633 nm": 46, "650 nm": 47}, "permittivity_at_633_nm": {"ε1": 4.1, "ε2": 15}, "dip_in_reflectance": {"wavelength_nm": 440, "reflectance_percent": 41}, "interband_ε2": {"0.5 eV": 29, "0.75 eV": 26, "1 eV": 23, "1.25 eV": 20, "1.5 eV": 16, "2 eV": 15, "3 eV": 14, "5 eV": 10}, "colour_CIELAB": {"L*": 72, "a*": 1, "b*": 2, "C*": 3}, "sunlight_absorbed_by_an_opaque_piece_percent": 47, "daylight_through_a_10_nm_film_percent": 31, "width_of_hyperbolic_range_eV": 0.0, "absorption_of_a_small_sphere_in_water_um2_per_um3": {"400 to 700 nm": 14, "700 to 1350 nm": 6.7}, "mean_interband_ε2_from_800_to_2500_nm": 22}, "structure": {"cell": {"a": 4.204, "b": 9.321, "c": 5.219}, "sites": [["Zr", "4c", 0, 0.2857, 0.25], ["Ir", "4c", 0, 0.6003, 0.25], ["Zn", "4a", 0, 0, 0]], "relaxed_in": "r²SCAN", "starting_structure": "a calculated one from the Alexandria database"}, "ground_state": {"method": "r²SCAN", "program": "dft", "energy_above_hull_meV_per_atom": 0, "magnetic_order": "none"}, "notes_on_the_results": {"notes": ["The free electrons' plasma energy is 4.98 eV (6.1 along a, 3.6 along b and 4.9 along c). The plasmon is given for light polarised along a, where the crystal conducts best. That polarisation's ε₁ first rises through zero at 2.00 eV, but with an ε₂ of 9.1 that is too damped to count as a plasmon. The lowest zero that is sharp, or has little loss, is the plasmon at 14.55 eV.", "Up to 8 eV, the mean ε₂ of the transitions between bands has a local peak of 18 at 3.4 eV. For light polarised along a, the ε₂ of the transitions between bands is already over 1 at 0.3 eV, the lowest energy that is looked at, so no onset is given. A clear window, in which it stays under 1 just above the plasmon, is looked for only where the plasmon lies under 5 eV.", "At 633 nm, by axis, ε is −0.77 + 9.3i along a, 8.4 + 19i along b and 4.6 + 17i along c. Depending on the polarisation, it reflects 43% along a, 48% along b and 48% along c, a contrast of 5 points.", "The absorption of a small sphere of it in water has no strong, clear peak between 0.5 and 5 eV, but rises to 49 μm² per μm³ by 5 eV. The sphere's plasmon needs ε₁ near −3.5 and a small ε₂.", "From 0.88 eV to 1.99 eV, ε₁ is negative for one polarisation and positive for another, and that is the widest of several such stretches. But to count as hyperbolic it has to be larger in size than ε₂ in both, and no such range is 0.05 eV wide. Within that stretch it comes nearest at 1.72 eV, where ε is −5.8 + 11i along a, 8.0 + 15i along b and 4.9 + 17i along c."]}, "run_times": {"this_property": ["r²SCAN single point with independent-particle optics (6 atoms, 560 k-points, 51 empty bands): 35 min on 4 vCPUs (AMD EPYC)."]}}